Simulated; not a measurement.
{"formula": "Ag2ZnSnTe4", "space_group": "I-4", "property": "point defect", "of": {"defect": "Sn on Zn's site"}, "method": {"name": "HSE06 supercell at one k-point, with the atoms held where r²SCAN+rVV10 left them after a search in PBEsol, and corrected for its size", "program": "VASP 6.6.1, with our DFT code for the band gap and the permittivities, and pydefect 0.10.1 for the correction"}, "notes": ["Charges from +2 to 0 were calculated, in a supercell of 48 atoms whose images lie 11.8 Å apart. There, at one mean-value k-point, away from Γ, VASP relaxed eleven defect structures with PBEsol, and then, with r²SCAN+rVV10, the best at each charge that the defect held. A relaxation stops, often at its first step in the second functional, once it is predicted to gain under 4 meV more in the first or 8 meV in the second, and that gain is counted. One that runs out of steps may have up to 50 meV left. The size correction (after Kumagai and Oba) uses a static permittivity of 11.2 to 11.9 by axis, from our DFT code's perturbation theory with r²SCAN. That functional gives this crystal a direct gap of only 0.45 eV, so the permittivity is a rough one, from a coarse k-mesh that avoids the points of high symmetry.", "Only the nearest neighbours are listed, so longer bonds may be left out.", "The remaining notes are on the crystal's structure and ground state.", "The ground state's two gaps alone don't show whether spin–orbit coupling has inverted the bands.", "r²SCAN+rVV10 puts Cu's and Ag's filled d levels too high, so such a compound's gap is typically 0.6 to 1.1 eV too narrow, and can close.", "With spin–orbit coupling a gap in r²SCAN+rVV10 is usually too narrow, unless the bands are inverted, so it needn't be nearer the real one than the gap without."], "caution": "Some of these results are doubtful; see the notes after them.", "structure": {"cell": {"a": 6.388, "c": 12.38}, "sites": [["Ag", "2a", 0, 0, 0], ["Ag", "2c", 0, 0.5, 0.25], ["Zn", "2b", 0, 0, 0.5], ["Sn", "2d", 0, 0.5, 0.75], ["Te", "8g", 0.241, 0.2419, 0.3806]], "relaxed_in": "r²SCAN+rVV10", "starting_structure": "a calculated one, made by putting other elements into a structure from the Materials Project or the Crystallography Open Database and relaxing it with the learned potential PET-OMat"}, "values": {"host_band_gap_eV": 0.88, "stable_charges": [2, 1, 0], "further_charges_may_be_stable": true, "transition_levels": [{"charges": "+2/+1", "above_valence_band_eV": 0.39, "below_conduction_band_eV": 0.49}, {"charges": "+1/0", "above_valence_band_eV": 0.6, "below_conduction_band_eV": 0.28}]}, "ground_state": {"method": "r²SCAN+rVV10", "program": "our DFT code", "energy_above_hull_meV_per_atom": 18, "magnetic_order": "none"}, "notes_on_the_results": {"notes": ["VASP then ran HSE06 on three of the defect's structures and on the perfect cell, with the atoms held. Those are the states that were stable in r²SCAN or might become so, and the hybrid hasn't tested any other charge. The valence-band top is the perfect cell's highest level, moved by r²SCAN's step from its k-point to the true top, and the gap of 0.9 eV is HSE06's by our DFT code. These values leave out spin–orbit coupling, which narrows the ground state's gap by 0.18 eV.", "As the Fermi level rises through the gap, the defect's charge goes from +2 to +1, then 0. (+2/+1) lies 0.39 eV above the valence-band top and 0.49 eV below the conduction-band bottom. (+1/0) lies 0.60 eV above the valence-band top and 0.28 eV below the conduction-band bottom. No negative state was found to be stable in the gap.", "Counting from the valence-band top, the study from r²SCAN+rVV10's energies, in the same gap, has (+2/+1) at 0.34 eV; (+1/0) at 0.53 eV.", "At a charge of +2, it has 4 Te at 2.82 Å, where Zn had 4 Te at 2.63 Å. At a charge of +1, with one unpaired electron and 80% of the atoms' spin on one Sn and four Te, it has 4 Te at 2.91 Å, where Zn had 4 Te at 2.63 Å. At a charge of 0, it has 4 Te at 2.97 to 3.02 Å, where Zn had 4 Te at 2.63 Å, and lies 0.7 Å off the site, and one Te atom has moved 0.9 Å away from the defect's site.", "No run was made at a negative charge, since the search stops where PBEsol shows no level of the defect's own for more electrons, so such a state isn't ruled out.", "The charge +1 is stable by only 0.10 eV, which is within this method's error, so it may not be stable at all."], "on_the_method": {"known_error": "This sort of defect wasn't checked systematically, but donors' levels deeper than 0.1 eV were 0.3 eV from measured ones on average, and anion vacancies' 0.5 eV."}}, "run_times": {"this_property": ["Our DFT code, r²SCAN single point, 2 runs (8 atoms): 10 s (36 k-points) and 22 s (144 k-points) on 4 vCPUs.", "Our DFT code, r²SCAN single point with band energies, 2 runs (8 atoms, 5×5×5 k-mesh): 15 s (bands at 3 k-points) and 41 s (bands at 80 k-points) on 4 vCPUs.", "Our DFT code, HSE06 single point with band energies (8 atoms, 75 k-points, bands at 1 k-point): 80 s on 16 vCPUs (AMD EPYC).", "Our DFT code, HSE06 single point (8 atoms, 75 k-points): 65 s on 16 vCPUs (AMD EPYC).", "Our DFT code, r²SCAN single point with band energies (8 atoms, 75 k-points, bands at 4 k-points): 7 s on 4 vCPUs (Intel Xeon 6975P-C).", "Our DFT code, r²SCAN DFPT permittivity and Born charges with their ground state (8 atoms, 32 k-points): 1.8 min on 16 vCPUs (AMD EPYC).", "Our DFT code, r²SCAN DFPT Γ-point phonons with their ground state (8 atoms, 32 k-points): 62 min on 4 vCPUs (Intel Xeon Platinum 8488C).", "pydefect, finite-size charge corrections, 15 runs: 2 to 4 s each on 4 vCPUs (AMD EPYC), summing to 44 s.", "Its runs, timed or not, include those on the perfect crystal, and the semilocal search for the defect's structures."]}}